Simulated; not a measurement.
{"formula": "La2ScRh4Si3", "space_group": "P-4m2", "property": "plasma frequency and Fermi velocity", "method": {"name": "r²SCAN", "program": "The DFT code and BoltzTraP2 26.3.1", "known_error": "In our tests on 28 metals, its plasma frequencies missed the measured ones by 13% in the median and were mostly too high, most of all in the magnets Fe and FeSn, at 1.7 and 2.6 times the measured."}, "notes": ["BoltzTraP2 interpolated the bands from 276 irreducible k-points. The sums over the Fermi surface are at 300 K, without spin–orbit coupling. The plasma frequency is Drude's, unscreened. All electrons are taken to have one mean free path λ, which isn't calculated. Correlations that make electrons heavier are left out."], "values": {"plasma_frequency_eV": 3.42, "rms_fermi_velocity_1e5_m_per_s": 4.02, "resistivity_times_mean_free_path_1e-16_ohm_m2": 17.5, "lowest_plasma_frequency_eV": 2.91, "highest_plasma_frequency_eV": 3.65, "resistivity_times_mean_free_path_along_best_axis_1e-16_ohm_m2": 15.0, "resistivity_times_mean_free_path_along_worst_axis_1e-16_ohm_m2": 26.1}, "structure": {"cell": {"a": 4.151, "c": 10.634}, "sites": [["La", "2g", 0, 0.5, 0.2582], ["Sc", "1a", 0, 0, 0], ["Rh", "1c", 0.5, 0.5, 0.5], ["Rh", "1d", 0, 0, 0.5], ["Rh", "2g", 0, 0.5, 0.8517], ["Si", "1b", 0.5, 0.5, 0], ["Si", "2g", 0, 0.5, 0.6181]], "relaxed_in": "r²SCAN", "starting_structure": "a calculated one from the Alexandria database"}, "ground_state": {"method": "r²SCAN", "program": "dft", "energy_above_hull_meV_per_atom": 17, "magnetic_order": "none"}, "notes_on_the_results": {"notes": ["The plasma frequency is 3.65 eV in the ab plane and 2.91 along c, with a root mean square of 3.42. On their own k-mesh, these sums have 0.51 states per eV and atom at the Fermi level.", "The resistivity times λ is 15.0 × 10⁻¹⁶ Ω m² in the ab plane and 26.1 along c, with a harmonic mean of 17.5."]}, "run_times": {"this_property": ["r²SCAN single point with band energies (10 atoms, 256 k-points, bands at 50 k-points): 27 s on 4 vCPUs (AMD EPYC).", "r²SCAN single point with band energies, 4 runs (10 atoms, 256 k-points): from 13 s (bands at 126 k-points) to 27 s (bands at 320 k-points) on 16 vCPUs (AMD EPYC), summing to 83 s.", "BoltzTraP2, band interpolation and Boltzmann transport, 3 runs (10 atoms, 6 bands): from 3 s (50 irreducible k-points) to 5 s (276 irreducible k-points) on 4 vCPUs (AMD EPYC), summing to 11 s.", "Together these used 25 vCPU-minutes."]}}